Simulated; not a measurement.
{"formula": "Zr4Zn2N", "space_group": "Fd-3m", "property": "orbital make-up of the electronic states", "method": {"name": "r²SCAN, with Löwdin's projections of the states", "program": "our DFT code", "known_error": "In our tests on 61 crystals, our DFT code and VASP agreed within 0.05 eV on a centre and 1 point on a share nine times in ten, but another choice of orbitals often changes a share by 10 to 60% of itself, and typically moves a centre by 0.1 eV, or by 0.3 for an early metal's d and 0.7 for a metal's p."}, "notes": ["Our DFT code projects the states on free atoms' orbitals, made orthogonal by Löwdin's method, and our own script averages over energy, so counts and shares are approximate.", "A shell's centre is the mean energy of the middle 80% of its filled states, over all its element's atoms, and its marks are the means around their 10% and 90% points. Its count includes its share of the bonds, so a formally empty shell has one too.", "What a shell has below the lowest energy that is counted, as in the 2s bands of N, O and F, is left out, so its count can be short.", "In our tests against measurement (in arXiv:1505.05245 and arXiv:2007.11150), r²SCAN put the d states of Zn and Cd 1.6 to 3.2 eV too high.", "Energies are from the Fermi level, and states are counted down to −12 eV, or −17 for Zn 3d. A shell may have gaps between its marks, so its centre is a mean and needn't be a level. Weight in a distant band can pull a mark far out, and the centre too.", "Densities of states are of both spins, and are converged to about 5%, except beside narrow peaks and in dips. Those at the Fermi level are averaged over about 0.1 eV, so beside a steep edge they take in its tail.", "The rest of the states lies in shells that aren't named, such as most elements' outer s, or in no orbital, as between the atoms. Most metals' empty p shells aren't projected on, so their neighbours' counts and shares take in part of that weight."], "structure": {"origin_choice": 2, "cell": {"a": 12.442}, "sites": [["Zr", "16c", 0, 0, 0], ["Zr", "48f", 0.4432, 0.125, 0.125], ["Zn", "32e", 0.2132, 0.2132, 0.2132], ["N", "16d", 0.5, 0.5, 0.5]], "relaxed_in": "r²SCAN", "starting_structure": "a calculated one from the Alexandria database"}, "values": {"filled_shells": {"Zr 4d": {"electrons_per_atom": 3.2, "centre_eV": -1.86, "lower_mark_eV": -5.0, "upper_mark_eV": -0.3}, "Zn 3d": {"electrons_per_atom": 9.9, "centre_eV": -7.41, "lower_mark_eV": -7.6, "upper_mark_eV": -7.2}, "N 2p": {"electrons_per_atom": 4.1, "centre_eV": -4.46, "lower_mark_eV": -5.6, "upper_mark_eV": -3.2}}, "states_at_the_fermi_level_per_eV_per_atom": 0.73, "mean_states_per_eV_per_atom_in_ranges_from_the_fermi_level": {"−1.5 to 0 eV": 0.76, "−0.3 to 0 eV": 0.77, "0 to 0.3 eV": 0.56, "0 to 1.5 eV": 0.52}, "shares_at_the_fermi_level_percent": {"Zr 4d": 86, "N 2p": 2, "Zn 3d": 1, "the rest": 11}, "states_at_the_fermi_level_per_eV_per_atom_of_its_element": {"Zr 4d": 1.1, "Zn 3d": 0.025, "N 2p": 0.081}}, "ground_state": {"method": "r²SCAN", "program": "our DFT code", "energy_above_hull_meV_per_atom": 28, "magnetic_order": "none"}, "notes_on_the_results": {"notes": ["Within 1.5 eV of the Fermi level the density of states, per eV and atom and averaged over about 0.1 eV, is highest (1.19) at −1.00 eV. It stays above half of that from −1.43 to −0.78 eV. Within 1.5 eV of the Fermi level it is lowest (0.23) at +1.10 eV."]}, "run_times": {"this_property": ["Our DFT code, r²SCAN single point with density of states (28 atoms, 5×5×5 k-mesh, 9×9×9 k-mesh for the density of states): 37 s on 16 vCPUs (AMD EPYC)."]}}